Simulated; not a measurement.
{"formula": "ZnSn3(P2O7)2", "space_group": "P2_1/c", "property": "relaxed structure and formation energy", "method": {"name": "r²SCAN", "program": "dft", "known_error": "On oxides and halides in our tests, it missed measured formation enthalpies by 0.07 eV per atom and volumes by 1% on average. Its competing phases and elements may have used any of our builds. Put on one zero, their energies agreed within 0.13 meV per atom in nine of ten, but about one magnetic run in fifty ended in another state."}, "notes": ["The values with spin–orbit coupling rest on a further run, with no atom moved. All the others leave it out.", "The hull is built from a list of measured and predicted phases of these elements, in the same method. Most of those were relaxed by a learned potential and then loosely by DFT, which in a few left the potential's cell as it was.", "A label such as Sn1 counts that element's sites, in the structure's order.", "Our list of phases has no other structure of this formula, so none was compared.", "The relaxed crystal is itself among the listed phases, one from the Materials Project.", "The gap of an oxide of Zn, Cd, In or tetravalent Sn in r²SCAN is often half the real one."], "values": {"formation_energy_eV_per_atom": -2.005, "energy_above_hull_meV_per_atom": 88, "cohesive_energy_eV_per_atom": 4.94, "band_gap_eV": 2.33, "gap_is_direct": false, "least_direct_gap_eV": 2.44, "density_g_per_cm3": 4.22, "volume_Å3_per_atom": 13.77, "magnetic_order": "none", "formation_energy_with_spin_orbit_eV_per_atom": -2.001, "band_gap_with_spin_orbit_eV": 2.29, "least_direct_gap_with_spin_orbit_eV": 2.4, "dimensions_of_bonding": 3, "is_polar": false, "nearest_neighbours_Å": {"P–O": 1.5, "Zn–O": 1.87, "Sn–O": 2.08}, "neighbours": {"Zn": "4 O (2 at 1.87 and 2 at 2.42 Å, the nearest two 180° apart) [ZnO₄, flat, with angles of 85, 95 and 180°; 2 more O at 2.72 Å]", "Sn1": "4 O (2 at 2.43 and 2 at 2.50 Å) [SnO₄ square, angles 82 to 98°]", "Sn2": "5 O (3 at 2.08 to 2.24 and 2 at 2.75 to 2.92 Å) [SnO₃ trigonal pyramid; 1 more O at 3.06 Å]", "P1 and P2": "4 O at 1.50 to 1.62 Å", "O1": "1 P at 1.53 Å, 1 Zn at 1.87 Å (P–O–Zn 134°) and 1 Sn at 2.75 Å", "O2": "2 P at 1.58 and 1.62 Å (136° apart)", "O3 and O4": "1 P at 1.51 to 1.53 Å and 1 Sn at 2.10 to 2.24 Å (P–O–Sn 125 to 142°)", "O5": "1 P at 1.52 Å, 1 Zn at 2.42 Å and 1 Sn at 2.50 Å", "O6": "1 P at 1.54 Å and 2 Sn at 2.08 and 2.92 Å", "O7": "1 P at 1.50 Å and 1 Sn at 2.43 Å (P–O–Sn 132°)"}, "shortest_distances_of_other_pairs_Å": {"Sn–Sn": 3.19, "Zn–Sn": 3.74}, "lowest_mixture_of_other_formulas": [{"formula": "Sn2P2O7", "space_group": "P-1", "share_of_atoms": 0.75, "formation_energy_eV_per_atom": -2.061, "structure_is_from": "the Materials Project"}, {"formula": "Zn2P2O7", "space_group": "Pbcm", "share_of_atoms": 0.25, "formation_energy_eV_per_atom": -2.188, "structure_is_from": "the Materials Project"}], "energy_above_that_mixture_meV_per_atom": 88}, "structure": {"cell": {"a": 8.476, "b": 7.509, "c": 9.747, "beta": 102.37}, "sites": [["Zn", "2a", 0, 0, 0], ["Sn", "2b", 0.5, 0, 0], ["Sn", "4e", 0.2952, 0.1403, 0.4692], ["P", "4e", 0.0574, 0.0554, 0.697], ["P", "4e", 0.3078, 0.7134, 0.1752], ["O", "4e", 0.0921, 0.0865, 0.8556], ["O", "4e", 0.1305, 0.6336, 0.1739], ["O", "4e", 0.1209, 0.5402, 0.866], ["O", "4e", 0.14, 0.1969, 0.6236], ["O", "4e", 0.2682, 0.6105, 0.5979], ["O", "4e", 0.388, 0.5765, 0.0938], ["O", "4e", 0.4041, 0.7258, 0.3235]], "relaxed_in": "r²SCAN", "before_relaxation": {"source": "a calculated one from the Materials Project", "space_group": "P2_1/c", "cell": {"a": 8.135, "b": 8.267, "c": 10.04, "beta": 103.77}, "sites": [["Zn", "2a", 0, 0, 0], ["Sn", "2b", 0.5, 0, 0], ["Sn", "4e", 0.3031, 0.1374, 0.4828], ["P", "4e", 0.0607, 0.0381, 0.7059], ["P", "4e", 0.3193, 0.7031, 0.1741], ["O", "4e", 0.1096, 0.057, 0.8646], ["O", "4e", 0.1293, 0.6359, 0.1711], ["O", "4e", 0.1296, 0.5301, 0.8514], ["O", "4e", 0.1515, 0.1692, 0.6425], ["O", "4e", 0.2824, 0.6343, 0.5998], ["O", "4e", 0.4004, 0.578, 0.0916], ["O", "4e", 0.4218, 0.7074, 0.3215]]}}, "notes_on_the_results": {"notes": ["DFT reaches this structure both by itself and after a learned potential has taken the relaxation's first steps. No distortion of lower symmetry was looked for, except any that an order of spins or orbitals brings, so the crystal may be unstable against one.", "Through its 4 O, Zn shares corners with 4 Sn and 4 P. Through its 4 O, Sn1 shares corners with 2 Zn and 4 P. Through its 5 O, Sn2 shares an edge with 1 Sn, and corners with 1 Zn and 5 P. Through its 4 O, P1 shares corners with 1 Zn, 3 Sn and 1 P (P–O–P 136°). Through its 4 O, P2 shares corners with 1 Zn, 4 Sn and 1 P (P–O–P 136°).", "The formation energy is relative to hcp Zn, grey Sn, black P (measured enthalpies usually start from red P or else from white P, which lies higher) and O₂ molecules.", "The Zn₂P₂O₇ in the mixture lies 3 meV per atom below a measured form, which is in space group C2/c (COD 2310787).", "No moments survive from a start with parallel spins.", "The band gap is indirect, from the zone-boundary point k = (0, 0.5, 0.5) to the zone-boundary point k = (0.5, 0, 0). The least direct gap lies at the zone-boundary point k = (0.5, 0, 0). Here k is in the reciprocal axes of the conventional cell."]}, "run_times": {"relaxation_and_ground_state": ["The learned potential PET-MAD, first guess at the structure, which DFT may not use (44 atoms): 16 s on 4 vCPUs (AMD EPYC).", "r²SCAN single point, 3 runs (44 atoms): from 13 s (18 k-points, spin-polarised) to 17 s (60 k-points) on 16 vCPUs (AMD EPYC), summing to 43 s.", "r²SCAN single point (44 atoms, 12 k-points): 34 s on 4 vCPUs (Intel Xeon).", "r²SCAN relaxation, 3 runs (44 atoms): from 9 s (12 k-points, 2 steps) to 25 s (18 k-points, 8 steps) on 16 vCPUs, summing to 55 s.", "r²SCAN single point with band energies, 2 runs (44 atoms, 18 k-points): 15 s (bands at 32 k-points) and 77 s (bands at 70 k-points) on 16 vCPUs.", "r²SCAN+SOC single point with band energies (44 atoms, 12 k-points, bands at 14 k-points): 42 s on 16 vCPUs (Intel Xeon).", "Together these used 65 vCPU-minutes."]}}